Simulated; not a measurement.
{"formula": "CaP4O11", "space_group": "Cmce", "property": "point defect", "of": {"defect": "N on O's site", "site": ["O", "16g", 0.0979, 0.0096, 0.2697]}, "method": {"name": "HSE06 supercell at one k-point, with the atoms held where r²SCAN left them after a search in PBEsol, and corrected for its size", "program": "VASP 6.6.1, with our DFT code for the band gap and the permittivities, and pydefect 0.10.1 for the correction"}, "notes": ["Charges from +1 to −1 were calculated, in a supercell of 128 atoms whose images lie 12.2 Å apart. There, at one mean-value k-point, away from Γ, VASP relaxed eleven defect structures with PBEsol, and then, with r²SCAN, the best at each charge that the defect held. A relaxation stops, often at its first step in the second functional, once it is predicted to gain under 4 meV more in the first or 8 meV in the second, and that gain is counted. One that runs out of steps may have up to 50 meV left. The size correction (after Kumagai and Oba) uses a static permittivity of 3.9 to 5.7 by axis. Of three sites it is on the one that is lowest at a charge of −1, by 1.85 and 2.20 eV in PBEsol. Its other charges were started only there, and on another site its levels may differ. Of the seven sites that O has, only three were calculated.", "Only the nearest neighbours are listed, so longer bonds may be left out.", "The remaining notes are on the crystal's structure and ground state.", "The gap in r²SCAN is typically 20 to 30% too narrow, by our tests."], "caution": "Some of these results are doubtful; see the notes after them.", "values": {"host_band_gap_eV": 7.4, "stable_charges": [0, -1], "transition_levels": [{"charges": "0/-1", "above_valence_band_eV": 2.37, "below_conduction_band_eV": 5.03}]}, "structure": {"cell": {"a": 12.715, "b": 12.182, "c": 12.708}, "sites": [["Ca", "8f", 0, 0.2335, 0.0281], ["P", "8d", 0.1792, 0, 0], ["P", "8f", 0, 0.094, 0.2876], ["P", "16g", 0.1736, 0.0619, 0.6622], ["O", "8e", 0.25, 0.3905, 0.25], ["O", "8f", 0, 0.1339, 0.3969], ["O", "8f", 0, 0.1667, 0.1958], ["O", "16g", 0.0979, 0.0096, 0.2697], ["O", "16g", 0.1251, 0.1047, 0.9788], ["O", "16g", 0.1266, 0.1502, 0.601], ["O", "16g", 0.2386, 0.0238, 0.403]], "relaxed_in": "r²SCAN", "starting_structure": "a calculated one from the Materials Project"}, "ground_state": {"method": "r²SCAN", "program": "our DFT code", "energy_above_hull_meV_per_atom": 0, "magnetic_order": "none"}, "notes_on_the_results": {"notes": ["VASP then ran HSE06 on three of the defect's structures and on the perfect cell, with the atoms held. Those are the states that were stable in r²SCAN or might become so, and the hybrid hasn't tested any other charge. The valence-band top is the perfect cell's highest level, moved by r²SCAN's step from its k-point to the true top, and the gap of 7.4 eV is HSE06's by our DFT code.", "As the Fermi level rises through the gap, the defect's charge goes from 0 to −1. (0/−1) lies 2.37 eV above the valence-band top and 5.03 eV below the conduction-band bottom. No positive state was found to be stable in the gap (though the crossing (+1/0) lies only 0.39 eV inside the valence band).", "Counting from the valence-band top, the study from r²SCAN's energies, in the same gap, has (+1/0) at 0.35 eV; (0/−1) at 2.56 eV.", "At a charge of −1, it has 2 P at 1.54 to 1.58 Å, where O had 2 P at 1.56 to 1.63 Å. At a charge of 0, with one unpaired electron and 56% of the atoms' spin on one N, it has 2 P at 1.60 to 1.62 Å, where O had 2 P at 1.56 to 1.63 Å, and lies 0.4 Å off the site.", "At a charge of +1, HSE06 leaves a force of 1.5 eV/Å, net of any in the perfect cell, on an atom of a localised state that misses being stable by 0.39 eV, so that state might gain up to some tenths of an eV by relaxing.", "HSE06 often makes so wide a gap too narrow, by a few tenths of an eV or, in the widest, by over 2 eV, so levels may lie further from one edge or both than is given, and one just inside the true gap may be missed."], "on_the_method": {"known_error": "Only two deep acceptors' levels were checked, which were 0.06 and 0.13 eV deeper than measured."}}, "run_times": {"this_property": ["Our DFT code, r²SCAN single point (64 atoms, 16 k-points): 17 s on 16 vCPUs (Intel Xeon).", "Our DFT code, HSE06 single point with band energies (64 atoms, 8 k-points, bands at 1 k-point): 4.5 min on 32 vCPUs (Intel Xeon).", "Our DFT code, r²SCAN single point with band energies (64 atoms, 32 k-points, bands at 4 k-points): 11 s on 16 vCPUs (AMD EPYC).", "Our DFT code, r²SCAN DFPT Γ-point phonons, permittivity and Born charges with their ground state (64 atoms, 16 k-points, further k-points of its own for the field's response): 9.6 min on 16 vCPUs (Intel Xeon).", "pydefect, finite-size charge corrections, 12 runs: 2 to 3 s each on 4 vCPUs (AMD EPYC), summing to 32 s.", "Its runs, timed or not, include those on the perfect crystal, and the semilocal search for the defect's structures."]}}